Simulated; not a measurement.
{"material": "amorphous Zr₀.₉Si₀.₁O₁.₂₂N₀.₅₂ on 4H-SiC", "family": "amorphous insulators on GaN and silicon carbide", "design": {"channel": "4H-SiC", "host": "Zr", "guest": "Si", "share": 0.1, "nitrogen": 0.3}, "what": "one periodic stack of amorphous Zr₀.₉Si₀.₁O₁.₂₂N₀.₅₂ and 4H-SiC(0001), with two interfaces", "formula": "Zr32C120H24N22O51Si124", "method": "Quenched from the melt with the learned potential PET-MAD, and partly relaxed in r²SCAN with the channel's inner planes held. The barriers use this stack's line-up, HSE06 edges for the channel, and dielectric-dependent PBE0 edges for the vibrating glass. The channel is two mirrored halves, whose backs are capped with hydrogen and face each other across a gap.", "check_against_measurements": {"summary": "Barriers for holes were compared with 18 photoemission values from three groups, mostly of simple oxides on GaN. A change of insulator within one group's values was 0.63 eV off, against 1.03 eV for predicting no change, but among the metal oxides alone it was hardly better than predicting no change. Barriers for electrons failed the same check (1.6 eV off, no better than no change), and oxynitrides, the interface's own dipole and the other properties are unchecked.", "properties": {"barrier for holes": {"bar": "missed, with an error in a change of 0.63 eV, where 0.5 was allowed and predicting no change gives 1.03", "least_change_taken_as_resolved": "0.65 eV"}}, "failed": {"barrier for electrons": "an error in a change of 1.63 eV, against a bar of 0.50 and 1.60 for predicting no change"}}, "known_limit": "Against 12 measured cases on GaN and SiC, ten of this method's conduction edges were within about 0.8 eV, as often high as low. MgO's was about 3 eV too low, and that of an oxide of Al and Ti 1.5 eV too high. So a change in the barrier for electrons between insulators was no better than predicting none.", "caveats": ["By our own rule, a cell is partly crystallised if its cations' strongest Bragg peak is over half a perfect crystal's. Glassy ones have 0.15 to 0.4 of it, and some lie between.", "The hybrid's gaps of these glasses can miss those of real films by about 2 eV either way. Silica's is 9.9 eV against a measured 8.9 (Afanas'ev and Stesmans, 2000), and MgO's barriers on GaN are 2.3 eV for holes and 0.1 for electrons, against a measured 1.2 and 2.8 (Supardan and colleagues, 2019)."], "quench_ps": 13.8, "partly_crystallised": false, "strongest_bragg_peak_of_the_cations": 0.291, "barriers_ev": {"electrons": -0.235, "holes": 1.157}, "r2scan_gap_at_one_k_point_ev": 2.159, "largest_force_left_ev_angstrom": 0.037, "structure_from_learned_potential": {"lattice_angstrom": [[9.228, 5.328, 0.0], [-9.228, 5.328, 0.0], [0.0, 0.0, 44.125]], "sites_fractional": [["Si", 0.0012, 0.5057, 0.621], ["Si", 0.1683, 0.8368, 0.6201], ["Si", 0.9983, 0.0024, 0.6207], ["Si", 0.1719, 0.3388, 0.6221], ["Si", 0.3322, 0.6729, 0.6223], ["Si", 0.334, 0.1702, 0.6198], ["Si", 0.5016, 0.5021, 0.621], ["Si", 0.6636, 0.8353, 0.6201], ["Si", 0.5038, 0.0058, 0.6209], ["Si", 0.6714, 0.3361, 0.6225], ["Si", 0.8362, 0.6725, 0.6237], ["Si", 0.8342, 0.1685, 0.6188], ["C", 0.1672, 0.6693, 0.6063], ["C", 0.3365, 0.0044, 0.6067], ["C", 0.1666, 0.1701, 0.6065], ["C", 0.3359, 0.5062, 0.6076], ["C", 0.498, 0.8369, 0.6068], ["C", 0.5043, 0.3363, 0.607], ["C", 0.6683, 0.6689, 0.6079], ["C", 0.8318, 0.0006, 0.6059], ["C", 0.6682, 0.1707, 0.6065], ["C", 0.8336, 0.504, 0.6078], ["C", 0.9999, 0.8358, 0.6068], ["C", 0.0038, 0.3377, 0.6074], ["Si", 0.1667, 0.6669, 0.5639], ["Si", 0.3341, 0.0009, 0.5639], ["Si", 0.1665, 0.1673, 0.5639], ["Si", 0.3335, 0.5011, 0.5644], ["Si", 0.4991, 0.8337, 0.564], ["Si", 0.5013, 0.334, 0.5642], ["Si", 0.6672, 0.6667, 0.5645], ["Si", 0.8331, 0.9998, 0.5635], ["Si", 0.6665, 0.1675, 0.5638], ["Si", 0.8332, 0.5011, 0.5646], ["Si", 0.9994, 0.8332, 0.5642], ["Si", 0.0014, 0.3344, 0.5642], ["C", 0.1667, 0.5, 0.5499], ["C", 0.3333, 0.8333, 0.5499], ["C", 0.1667, 1.0, 0.5499], ["C", 0.3333, 0.3333, 0.5499], ["C", 0.5, 0.6667, 0.5499], ["C", 0.5, 0.1667, 0.5499], ["C", 0.6667, 0.5, 0.5499], ["C", 0.8333, 0.8333, 0.5499], ["C", 0.6667, 1.0, 0.5499], ["C", 0.8333, 0.3333, 0.5499], ["C", 0.0, 0.6667, 0.5499], ["C", 0.0, 0.1667, 0.5499], ["Si", 0.1667, 0.5, 0.5069], ["Si", 0.3333, 0.8333, 0.5069], ["Si", 0.1667, 1.0, 0.5069], ["Si", 0.3333, 0.3333, 0.5069], ["Si", 0.5, 0.6667, 0.5069], ["Si", 0.5, 0.1667, 0.5069], ["Si", 0.6667, 0.5, 0.5069], ["Si", 0.8333, 0.8333, 0.5069], ["Si", 0.6667, 1.0, 0.5069], ["Si", 0.8333, 0.3333, 0.5069], ["Si", 0.0, 0.6667, 0.5069], ["Si", 0.0, 0.1667, 0.5069], ["C", 0.1667, 0.6667, 0.4926], ["C", 0.3333, 0.0, 0.4926], ["C", 0.1667, 0.1667, 0.4926], ["C", 0.3333, 0.5, 0.4926], ["C", 0.5, 0.8333, 0.4926], ["C", 0.5, 0.3333, 0.4926], ["C", 0.6667, 0.6667, 0.4926], ["C", 0.8333, 0.0, 0.4926], ["C", 0.6667, 0.1667, 0.4926], ["C", 0.8333, 0.5, 0.4926], ["C", 0.0, 0.8333, 0.4926], ["C", 0.0, 0.3333, 0.4926], ["Si", 0.1667, 0.6667, 0.4499], ["Si", 0.3333, 0.0, 0.4499], ["Si", 0.1667, 0.1667, 0.4499], ["Si", 0.3333, 0.5, 0.4499], ["Si", 0.5, 0.8333, 0.4499], ["Si", 0.5, 0.3333, 0.4499], ["Si", 0.6667, 0.6667, 0.4499], ["Si", 0.8333, 0.0, 0.4499], ["Si", 0.6667, 0.1667, 0.4499], ["Si", 0.8333, 0.5, 0.4499], ["Si", 0.0, 0.8333, 0.4499], ["Si", 0.0, 0.3333, 0.4499], ["C", 1.0, 0.5, 0.4357], ["C", 0.1667, 0.8333, 0.4357], ["C", 0.0, 0.0, 0.4357], ["C", 0.1667, 0.3333, 0.4357], ["C", 0.3333, 0.6667, 0.4357], ["C", 0.3333, 0.1667, 0.4357], ["C", 0.5, 0.5, 0.4357], ["C", 0.6667, 0.8333, 0.4357], ["C", 0.5, 1.0, 0.4357], ["C", 0.6667, 0.3333, 0.4357], ["C", 0.8333, 0.6667, 0.4357], ["C", 0.8333, 0.1667, 0.4357], ["Si", 1.0, 0.5, 0.3928], ["Si", 0.1667, 0.8333, 0.3928], ["Si", 0.0, 0.0, 0.3928], ["Si", 0.1667, 0.3333, 0.3928], ["Si", 0.3333, 0.6667, 0.3928], ["Si", 0.3333, 0.1667, 0.3928], ["Si", 0.5, 0.5, 0.3928], ["Si", 0.6667, 0.8333, 0.3928], ["Si", 0.5, 1.0, 0.3928], ["Si", 0.6667, 0.3333, 0.3928], ["Si", 0.8333, 0.6667, 0.3928], ["Si", 0.8333, 0.1667, 0.3928], ["C", 0.1667, 0.6667, 0.3785], ["C", 0.3333, 0.0, 0.3785], ["C", 0.1667, 0.1667, 0.3785], ["C", 0.3333, 0.5, 0.3785], ["C", 0.5, 0.8333, 0.3785], ["C", 0.5, 0.3333, 0.3785], ["C", 0.6667, 0.6667, 0.3785], ["C", 0.8333, 0.0, 0.3785], ["C", 0.6667, 0.1667, 0.3785], ["C", 0.8333, 0.5, 0.3785], ["C", 0.0, 0.8333, 0.3785], ["C", 0.0, 0.3333, 0.3785], ["H", 0.1667, 0.6667, 0.3543], ["H", 0.3333, 0.0, 0.3543], ["H", 0.1667, 0.1667, 0.3543], ["H", 0.3333, 0.5, 0.3543], ["H", 0.5, 0.8333, 0.3543], ["H", 0.5, 0.3333, 0.3543], ["H", 0.6667, 0.6667, 0.3543], ["H", 0.8333, 0.0, 0.3543], ["H", 0.6667, 0.1667, 0.3543], ["H", 0.8333, 0.5, 0.3543], ["H", 0.0, 0.8333, 0.3543], ["H", 0.0, 0.3333, 0.3543], ["Si", 0.9975, 0.5007, 0.0003], ["Si", 0.1619, 0.8324, 0.9986], ["Si", 0.9955, 0.9996, 0.0001], ["Si", 0.1642, 0.3298, 0.0006], ["Si", 0.327, 0.6624, 0.0001], ["Si", 0.332, 0.1674, 0.0003], ["Si", 0.497, 0.4996, 0.9991], ["Si", 0.6635, 0.8345, 0.0001], ["Si", 0.4974, 0.9997, 0.9997], ["Si", 0.6608, 0.3314, 0.9987], ["Si", 0.829, 0.6647, 0.9994], ["Si", 0.8317, 0.1692, 0.0005], ["C", 0.1636, 0.6669, 0.0138], ["C", 0.33, 0.9984, 0.0136], ["C", 0.1638, 0.1648, 0.0146], ["C", 0.3303, 0.4981, 0.0142], ["C", 0.4951, 0.8305, 0.0138], ["C", 0.4976, 0.334, 0.0141], ["C", 0.6644, 0.6675, 0.0135], ["C", 0.8298, 0.0005, 0.0141], ["C", 0.6639, 0.1671, 0.0141], ["C", 0.8299, 0.4981, 0.0135], ["C", 0.9956, 0.8317, 0.0138], ["C", 0.9991, 0.3348, 0.0141], ["Si", 0.1663, 0.667, 0.0569], ["Si", 0.3327, 0.9996, 0.0566], ["Si", 0.1663, 0.1663, 0.0572], ["Si", 0.333, 0.4995, 0.057], ["Si", 0.4991, 0.8327, 0.0569], ["Si", 0.4997, 0.3335, 0.0568], ["Si", 0.6666, 0.667, 0.0567], ["Si", 0.8326, 0.9998, 0.057], ["Si", 0.666, 0.1671, 0.0569], ["Si", 0.8327, 0.4995, 0.0567], ["Si", 0.9993, 0.833, 0.0567], ["Si", 0.9998, 0.3337, 0.0571], ["C", 0.1667, 0.5, 0.0712], ["C", 0.3333, 0.8333, 0.0712], ["C", 0.1667, 1.0, 0.0712], ["C", 0.3333, 0.3333, 0.0712], ["C", 0.5, 0.6667, 0.0712], ["C", 0.5, 0.1667, 0.0712], ["C", 0.6667, 0.5, 0.0712], ["C", 0.8333, 0.8333, 0.0712], ["C", 0.6667, 1.0, 0.0712], ["C", 0.8333, 0.3333, 0.0712], ["C", 0.0, 0.6667, 0.0712], ["C", 0.0, 0.1667, 0.0712], ["Si", 0.1667, 0.5, 0.1141], ["Si", 0.3333, 0.8333, 0.1141], ["Si", 0.1667, 1.0, 0.1141], ["Si", 0.3333, 0.3333, 0.1141], ["Si", 0.5, 0.6667, 0.1141], ["Si", 0.5, 0.1667, 0.1141], ["Si", 0.6667, 0.5, 0.1141], ["Si", 0.8333, 0.8333, 0.1141], ["Si", 0.6667, 1.0, 0.1141], ["Si", 0.8333, 0.3333, 0.1141], ["Si", 0.0, 0.6667, 0.1141], ["Si", 0.0, 0.1667, 0.1141], ["C", 0.1667, 0.6667, 0.1284], ["C", 0.3333, 0.0, 0.1284], ["C", 0.1667, 0.1667, 0.1284], ["C", 0.3333, 0.5, 0.1284], ["C", 0.5, 0.8333, 0.1284], ["C", 0.5, 0.3333, 0.1284], ["C", 0.6667, 0.6667, 0.1284], ["C", 0.8333, 0.0, 0.1284], ["C", 0.6667, 0.1667, 0.1284], ["C", 0.8333, 0.5, 0.1284], ["C", 0.0, 0.8333, 0.1284], ["C", 0.0, 0.3333, 0.1284], ["Si", 0.1667, 0.6667, 0.1712], ["Si", 0.3333, 0.0, 0.1712], ["Si", 0.1667, 0.1667, 0.1712], ["Si", 0.3333, 0.5, 0.1712], ["Si", 0.5, 0.8333, 0.1712], ["Si", 0.5, 0.3333, 0.1712], ["Si", 0.6667, 0.6667, 0.1712], ["Si", 0.8333, 0.0, 0.1712], ["Si", 0.6667, 0.1667, 0.1712], ["Si", 0.8333, 0.5, 0.1712], ["Si", 0.0, 0.8333, 0.1712], ["Si", 0.0, 0.3333, 0.1712], ["C", 1.0, 0.5, 0.1853], ["C", 0.1667, 0.8333, 0.1853], ["C", 0.0, 0.0, 0.1853], ["C", 0.1667, 0.3333, 0.1853], ["C", 0.3333, 0.6667, 0.1853], ["C", 0.3333, 0.1667, 0.1853], ["C", 0.5, 0.5, 0.1853], ["C", 0.6667, 0.8333, 0.1853], ["C", 0.5, 1.0, 0.1853], ["C", 0.6667, 0.3333, 0.1853], ["C", 0.8333, 0.6667, 0.1853], ["C", 0.8333, 0.1667, 0.1853], ["Si", 1.0, 0.5, 0.2282], ["Si", 0.1667, 0.8333, 0.2282], ["Si", 0.0, 0.0, 0.2282], ["Si", 0.1667, 0.3333, 0.2282], ["Si", 0.3333, 0.6667, 0.2282], ["Si", 0.3333, 0.1667, 0.2282], ["Si", 0.5, 0.5, 0.2282], ["Si", 0.6667, 0.8333, 0.2282], ["Si", 0.5, 1.0, 0.2282], ["Si", 0.6667, 0.3333, 0.2282], ["Si", 0.8333, 0.6667, 0.2282], ["Si", 0.8333, 0.1667, 0.2282], ["C", 0.1667, 0.6667, 0.2425], ["C", 0.3333, 0.0, 0.2425], ["C", 0.1667, 0.1667, 0.2425], ["C", 0.3333, 0.5, 0.2425], ["C", 0.5, 0.8333, 0.2425], ["C", 0.5, 0.3333, 0.2425], ["C", 0.6667, 0.6667, 0.2425], ["C", 0.8333, 0.0, 0.2425], ["C", 0.6667, 0.1667, 0.2425], ["C", 0.8333, 0.5, 0.2425], ["C", 0.0, 0.8333, 0.2425], ["C", 0.0, 0.3333, 0.2425], ["H", 0.1667, 0.6667, 0.2668], ["H", 0.3333, 0.0, 0.2668], ["H", 0.1667, 0.1667, 0.2668], ["H", 0.3333, 0.5, 0.2668], ["H", 0.5, 0.8333, 0.2668], ["H", 0.5, 0.3333, 0.2668], ["H", 0.6667, 0.6667, 0.2668], ["H", 0.8333, 0.0, 0.2668], ["H", 0.6667, 0.1667, 0.2668], ["H", 0.8333, 0.5, 0.2668], ["H", 0.0, 0.8333, 0.2668], ["H", 0.0, 0.3333, 0.2668], ["N", 0.7885, 0.1732, 0.8512], ["O", 0.131, 0.6832, 0.8948], ["Zr", 0.9967, 0.1752, 0.6861], ["O", 0.2376, 0.5658, 0.8345], ["Zr", 0.1268, 0.7765, 0.7528], ["O", 0.9138, 0.7625, 0.8518], ["O", 0.9868, 0.3688, 0.9031], ["O", 0.7998, 0.1658, 0.7721], ["N", 0.4354, 0.3161, 0.7709], ["N", 0.6388, 0.5943, 0.8011], ["O", 0.235, 0.0331, 0.8399], ["Zr", 0.9564, 0.405, 0.7505], ["O", 0.0683, 0.3065, 0.7636], ["N", 0.3649, 0.332, 0.8287], ["Zr", 0.2812, 0.2136, 0.8684], ["Zr", 0.3166, 0.115, 0.7982], ["O", 0.0019, 0.5966, 0.7183], ["Zr", 0.3124, 0.681, 0.8729], ["O", 0.4876, 0.4804, 0.6584], ["Zr", 0.7645, 0.265, 0.8104], ["O", 0.188, 0.914, 0.7152], ["N", 0.7852, 0.9303, 0.8432], ["Zr", 0.26, 0.3048, 0.7456], ["N", 0.812, 0.4477, 0.7811], ["O", 0.7953, 0.4954, 0.9083], ["O", 0.3367, 0.1888, 0.6568], ["Zr", 0.0272, 0.8665, 0.6833], ["O", 0.5084, 0.0355, 0.7194], ["N", 0.9754, 0.341, 0.7062], ["Zr", 0.1607, 0.0073, 0.9404], ["O", 0.0036, 0.3929, 0.812], ["Si", 0.8956, 0.0973, 0.862], ["Zr", 0.8031, 0.8131, 0.8855], ["Zr", 0.9282, 0.0774, 0.757], ["O", 0.5176, 0.8462, 0.908], ["O", 0.6425, 0.1482, 0.9021], ["O", 0.008, 0.5103, 0.9617], ["Zr", 0.509, 0.0014, 0.7661], ["O", 0.5118, 0.7549, 0.8516], ["Zr", 0.3655, 0.643, 0.7541], ["O", 0.8299, 0.1647, 0.6558], ["Zr", 0.137, 0.4553, 0.9354], ["O", 0.7852, 0.8888, 0.7777], ["N", 0.0783, 0.1961, 0.856], ["Zr", 0.1384, 0.8527, 0.8681], ["O", 0.5115, 0.0022, 0.9629], ["O", 0.0691, 0.672, 0.8272], ["O", 0.8316, 0.171, 0.9634], ["Si", 0.3487, 0.3344, 0.6732], ["O", 0.3151, 0.6429, 0.9623], ["O", 0.325, 0.1636, 0.9631], ["O", 0.2877, 0.7306, 0.7192], ["Zr", 0.6043, 0.9703, 0.8693], ["Zr", 0.6375, 0.7917, 0.8132], ["Zr", 0.6312, 0.3585, 0.7542], ["O", 0.4417, 0.3271, 0.8987], ["O", 0.9471, 0.7413, 0.7775], ["Zr", 0.6763, 0.0331, 0.9365], ["N", 0.8126, 0.0096, 0.8972], ["N", 0.7828, 0.0303, 0.7109], ["O", 0.7773, 0.4225, 0.8439], ["Zr", 0.5935, 0.4338, 0.9299], ["O", 0.577, 0.72, 0.733], ["O", 0.4992, 0.821, 0.7848], ["Zr", 0.7088, 0.8222, 0.6975], ["N", 0.9898, 0.0057, 0.6594], ["Zr", 0.9774, 0.6611, 0.9333], ["O", 0.7325, 0.3049, 0.7227], ["Zr", 0.7594, 0.6986, 0.7558], ["O", 0.0021, 0.5124, 0.658], ["N", 0.1347, 0.1352, 0.7839], ["N", 0.5559, 0.1679, 0.7943], ["Zr", 0.3375, 0.891, 0.6889], ["Si", 0.4595, 0.4424, 0.7989], ["O", 0.9806, 0.8275, 0.9078], ["O", 0.638, 0.648, 0.9066], ["O", 0.3115, 0.5465, 0.9068], ["Zr", 0.1548, 0.5305, 0.6908], ["O", 0.6552, 0.8431, 0.9619], ["Zr", 0.1509, 0.3034, 0.8121], ["O", 0.5153, 0.0159, 0.659], ["O", 0.6451, 0.8289, 0.6565], ["O", 0.1562, 0.326, 0.9631], ["N", 0.3362, 0.4832, 0.7835], ["O", 0.6872, 0.332, 0.6604], ["Zr", 0.8055, 0.334, 0.8847], ["O", 0.3214, 0.6826, 0.6597], ["O", 0.2249, 0.0331, 0.896], ["N", 0.6972, 0.535, 0.7253], ["Zr", 0.8135, 0.5058, 0.6912], ["O", 0.8851, 0.8387, 0.7216], ["N", 0.301, 0.9412, 0.7734], ["Zr", 0.4954, 0.6701, 0.9359], ["O", 0.3586, 0.8835, 0.8626], ["O", 0.6481, 0.332, 0.9618], ["Si", 0.1218, 0.5689, 0.8107], ["N", 0.144, 0.8271, 0.9594], ["O", 0.3741, 0.3114, 0.7078], ["Zr", 0.8486, 0.6037, 0.8182], ["O", 0.2727, 0.4841, 0.7221], ["N", 0.8422, 0.6782, 0.6635], ["O", 0.9993, 0.0059, 0.963], ["N", 0.1795, 0.8469, 0.6582], ["O", 0.8257, 0.6503, 0.962], ["N", 0.1923, 0.3455, 0.6622], ["Zr", 0.6945, 0.1474, 0.692], ["N", 0.1522, 0.6065, 0.7726], ["O", 0.0819, 0.1315, 0.7222], ["N", 0.5011, 0.5108, 0.9604]]}, "structure_after_r2scan": {"lattice_angstrom": [[9.228, 5.328, 0.0], [-9.228, 5.328, 0.0], [0.0, 0.0, 44.125]], "sites_fractional": [["Si", 0.0016, 0.5034, 0.6213], ["Si", 0.1695, 0.8359, 0.6202], ["Si", 0.0001, 0.0006, 0.6202], ["Si", 0.173, 0.3368, 0.622], ["Si", 0.3326, 0.671, 0.6222], ["Si", 0.335, 0.169, 0.6194], ["Si", 0.5022, 0.5008, 0.621], ["Si", 0.6641, 0.834, 0.6203], ["Si", 0.5042, 0.0042, 0.6207], ["Si", 0.6715, 0.3345, 0.6223], ["Si", 0.8369, 0.6721, 0.6244], ["Si", 0.8343, 0.1661, 0.6188], ["C", 0.1673, 0.6675, 0.6065], ["C", 0.3373, 0.0035, 0.6067], ["C", 0.1678, 0.169, 0.6063], ["C", 0.3366, 0.5049, 0.6076], ["C", 0.4987, 0.8354, 0.6069], ["C", 0.5048, 0.3355, 0.6069], ["C", 0.6689, 0.668, 0.6082], ["C", 0.8323, 0.9989, 0.6059], ["C", 0.6688, 0.1692, 0.6065], ["C", 0.8346, 0.5036, 0.6082], ["C", 0.0008, 0.8339, 0.6068], ["C", 0.0039, 0.3358, 0.6077], ["Si", 0.1666, 0.6665, 0.564], ["Si", 0.3341, 0.0006, 0.5639], ["Si", 0.1665, 0.1671, 0.5639], ["Si", 0.3336, 0.501, 0.5644], ["Si", 0.4991, 0.8334, 0.5641], ["Si", 0.5015, 0.3338, 0.5641], ["Si", 0.6675, 0.6665, 0.5646], ["Si", 0.833, 0.9993, 0.5636], ["Si", 0.6665, 0.1671, 0.5638], ["Si", 0.8334, 0.5012, 0.5647], ["Si", 0.9995, 0.8326, 0.5642], ["Si", 0.0014, 0.334, 0.5643], ["C", 0.1667, 0.5, 0.5499], ["C", 0.3333, 0.8333, 0.5499], ["C", 0.1667, 1.0, 0.5499], ["C", 0.3333, 0.3333, 0.5499], ["C", 0.5, 0.6667, 0.5499], ["C", 0.5, 0.1667, 0.5499], ["C", 0.6667, 0.5, 0.5499], ["C", 0.8333, 0.8333, 0.5499], ["C", 0.6667, 1.0, 0.5499], ["C", 0.8333, 0.3333, 0.5499], ["C", 0.0, 0.6667, 0.5499], ["C", 0.0, 0.1667, 0.5499], ["Si", 0.1667, 0.5, 0.5069], ["Si", 0.3333, 0.8333, 0.5069], ["Si", 0.1667, 1.0, 0.5069], ["Si", 0.3333, 0.3333, 0.5069], ["Si", 0.5, 0.6667, 0.5069], ["Si", 0.5, 0.1667, 0.5069], ["Si", 0.6667, 0.5, 0.5069], ["Si", 0.8333, 0.8333, 0.5069], ["Si", 0.6667, 1.0, 0.5069], ["Si", 0.8333, 0.3333, 0.5069], ["Si", 0.0, 0.6667, 0.5069], ["Si", 0.0, 0.1667, 0.5069], ["C", 0.1667, 0.6667, 0.4926], ["C", 0.3333, 0.0, 0.4926], ["C", 0.1667, 0.1667, 0.4926], ["C", 0.3333, 0.5, 0.4926], ["C", 0.5, 0.8333, 0.4926], ["C", 0.5, 0.3333, 0.4926], ["C", 0.6667, 0.6667, 0.4926], ["C", 0.8333, 0.0, 0.4926], ["C", 0.6667, 0.1667, 0.4926], ["C", 0.8333, 0.5, 0.4926], ["C", 0.0, 0.8333, 0.4926], ["C", 0.0, 0.3333, 0.4926], ["Si", 0.1667, 0.6667, 0.4499], ["Si", 0.3333, 0.0, 0.4499], ["Si", 0.1667, 0.1667, 0.4499], ["Si", 0.3333, 0.5, 0.4499], ["Si", 0.5, 0.8333, 0.4499], ["Si", 0.5, 0.3333, 0.4499], ["Si", 0.6667, 0.6667, 0.4499], ["Si", 0.8333, 0.0, 0.4499], ["Si", 0.6667, 0.1667, 0.4499], ["Si", 0.8333, 0.5, 0.4499], ["Si", 0.0, 0.8333, 0.4499], ["Si", 0.0, 0.3333, 0.4499], ["C", 1.0, 0.5, 0.4357], ["C", 0.1667, 0.8333, 0.4357], ["C", 0.0, 0.0, 0.4357], ["C", 0.1667, 0.3333, 0.4357], ["C", 0.3333, 0.6667, 0.4357], ["C", 0.3333, 0.1667, 0.4357], ["C", 0.5, 0.5, 0.4357], ["C", 0.6667, 0.8333, 0.4357], ["C", 0.5, 1.0, 0.4357], ["C", 0.6667, 0.3333, 0.4357], ["C", 0.8333, 0.6667, 0.4357], ["C", 0.8333, 0.1667, 0.4357], ["Si", 1.0, 0.5, 0.3928], ["Si", 0.1667, 0.8333, 0.3928], ["Si", 0.0, 0.0, 0.3928], ["Si", 0.1667, 0.3333, 0.3928], ["Si", 0.3333, 0.6667, 0.3928], ["Si", 0.3333, 0.1667, 0.3928], ["Si", 0.5, 0.5, 0.3928], ["Si", 0.6667, 0.8333, 0.3928], ["Si", 0.5, 1.0, 0.3928], ["Si", 0.6667, 0.3333, 0.3928], ["Si", 0.8333, 0.6667, 0.3928], ["Si", 0.8333, 0.1667, 0.3928], ["C", 0.1667, 0.6667, 0.3785], ["C", 0.3333, 0.0, 0.3785], ["C", 0.1667, 0.1667, 0.3785], ["C", 0.3333, 0.5, 0.3785], ["C", 0.5, 0.8333, 0.3785], ["C", 0.5, 0.3333, 0.3785], ["C", 0.6667, 0.6667, 0.3785], ["C", 0.8333, 0.0, 0.3785], ["C", 0.6667, 0.1667, 0.3785], ["C", 0.8333, 0.5, 0.3785], ["C", 0.0, 0.8333, 0.3785], ["C", 0.0, 0.3333, 0.3785], ["H", 0.1667, 0.6667, 0.3543], ["H", 0.3333, 0.0, 0.3543], ["H", 0.1667, 0.1667, 0.3543], ["H", 0.3333, 0.5, 0.3543], ["H", 0.5, 0.8333, 0.3543], ["H", 0.5, 0.3333, 0.3543], ["H", 0.6667, 0.6667, 0.3543], ["H", 0.8333, 0.0, 0.3543], ["H", 0.6667, 0.1667, 0.3543], ["H", 0.8333, 0.5, 0.3543], ["H", 0.0, 0.8333, 0.3543], ["H", 0.0, 0.3333, 0.3543], ["Si", 0.9986, 0.4987, 0.0007], ["Si", 0.1628, 0.8303, 0.9989], ["Si", 0.9969, 0.9979, 0.0002], ["Si", 0.1649, 0.3283, 0.001], ["Si", 0.3286, 0.6609, 0.0003], ["Si", 0.3324, 0.1651, 0.0004], ["Si", 0.4978, 0.497, 0.9993], ["Si", 0.6646, 0.8323, 0.0005], ["Si", 0.4995, 0.9982, 0.9996], ["Si", 0.6616, 0.3294, 0.9992], ["Si", 0.8303, 0.6631, 0.9998], ["Si", 0.8323, 0.167, 0.0007], ["C", 0.1648, 0.6652, 0.0139], ["C", 0.3317, 0.997, 0.0135], ["C", 0.1647, 0.1635, 0.0147], ["C", 0.3312, 0.4965, 0.0144], ["C", 0.4962, 0.8293, 0.0139], ["C", 0.4979, 0.3317, 0.0143], ["C", 0.6653, 0.6656, 0.0137], ["C", 0.8311, 0.9989, 0.0141], ["C", 0.6649, 0.1656, 0.0143], ["C", 0.8309, 0.4965, 0.0137], ["C", 0.9966, 0.8305, 0.014], ["C", 0.9995, 0.3328, 0.0143], ["Si", 0.1665, 0.6668, 0.0569], ["Si", 0.333, 0.9992, 0.0566], ["Si", 0.1665, 0.1661, 0.0572], ["Si", 0.3332, 0.4992, 0.057], ["Si", 0.499, 0.8324, 0.0569], ["Si", 0.4995, 0.333, 0.0569], ["Si", 0.6666, 0.6666, 0.0568], ["Si", 0.8328, 0.9995, 0.057], ["Si", 0.6661, 0.1667, 0.0569], ["Si", 0.8328, 0.4991, 0.0568], ["Si", 0.9994, 0.8328, 0.0567], ["Si", 0.9998, 0.3334, 0.0572], ["C", 0.1667, 0.5, 0.0712], ["C", 0.3333, 0.8333, 0.0712], ["C", 0.1667, 1.0, 0.0712], ["C", 0.3333, 0.3333, 0.0712], ["C", 0.5, 0.6667, 0.0712], ["C", 0.5, 0.1667, 0.0712], ["C", 0.6667, 0.5, 0.0712], ["C", 0.8333, 0.8333, 0.0712], ["C", 0.6667, 1.0, 0.0712], ["C", 0.8333, 0.3333, 0.0712], ["C", 0.0, 0.6667, 0.0712], ["C", 0.0, 0.1667, 0.0712], ["Si", 0.1667, 0.5, 0.1141], ["Si", 0.3333, 0.8333, 0.1141], ["Si", 0.1667, 1.0, 0.1141], ["Si", 0.3333, 0.3333, 0.1141], ["Si", 0.5, 0.6667, 0.1141], ["Si", 0.5, 0.1667, 0.1141], ["Si", 0.6667, 0.5, 0.1141], ["Si", 0.8333, 0.8333, 0.1141], ["Si", 0.6667, 1.0, 0.1141], ["Si", 0.8333, 0.3333, 0.1141], ["Si", 0.0, 0.6667, 0.1141], ["Si", 0.0, 0.1667, 0.1141], ["C", 0.1667, 0.6667, 0.1284], ["C", 0.3333, 0.0, 0.1284], ["C", 0.1667, 0.1667, 0.1284], ["C", 0.3333, 0.5, 0.1284], ["C", 0.5, 0.8333, 0.1284], ["C", 0.5, 0.3333, 0.1284], ["C", 0.6667, 0.6667, 0.1284], ["C", 0.8333, 0.0, 0.1284], ["C", 0.6667, 0.1667, 0.1284], ["C", 0.8333, 0.5, 0.1284], ["C", 0.0, 0.8333, 0.1284], ["C", 0.0, 0.3333, 0.1284], ["Si", 0.1667, 0.6667, 0.1712], ["Si", 0.3333, 0.0, 0.1712], ["Si", 0.1667, 0.1667, 0.1712], ["Si", 0.3333, 0.5, 0.1712], ["Si", 0.5, 0.8333, 0.1712], ["Si", 0.5, 0.3333, 0.1712], ["Si", 0.6667, 0.6667, 0.1712], ["Si", 0.8333, 0.0, 0.1712], ["Si", 0.6667, 0.1667, 0.1712], ["Si", 0.8333, 0.5, 0.1712], ["Si", 0.0, 0.8333, 0.1712], ["Si", 0.0, 0.3333, 0.1712], ["C", 1.0, 0.5, 0.1853], ["C", 0.1667, 0.8333, 0.1853], ["C", 0.0, 0.0, 0.1853], ["C", 0.1667, 0.3333, 0.1853], ["C", 0.3333, 0.6667, 0.1853], ["C", 0.3333, 0.1667, 0.1853], ["C", 0.5, 0.5, 0.1853], ["C", 0.6667, 0.8333, 0.1853], ["C", 0.5, 1.0, 0.1853], ["C", 0.6667, 0.3333, 0.1853], ["C", 0.8333, 0.6667, 0.1853], ["C", 0.8333, 0.1667, 0.1853], ["Si", 1.0, 0.5, 0.2282], ["Si", 0.1667, 0.8333, 0.2282], ["Si", 0.0, 0.0, 0.2282], ["Si", 0.1667, 0.3333, 0.2282], ["Si", 0.3333, 0.6667, 0.2282], ["Si", 0.3333, 0.1667, 0.2282], ["Si", 0.5, 0.5, 0.2282], ["Si", 0.6667, 0.8333, 0.2282], ["Si", 0.5, 1.0, 0.2282], ["Si", 0.6667, 0.3333, 0.2282], ["Si", 0.8333, 0.6667, 0.2282], ["Si", 0.8333, 0.1667, 0.2282], ["C", 0.1667, 0.6667, 0.2425], ["C", 0.3333, 0.0, 0.2425], ["C", 0.1667, 0.1667, 0.2425], ["C", 0.3333, 0.5, 0.2425], ["C", 0.5, 0.8333, 0.2425], ["C", 0.5, 0.3333, 0.2425], ["C", 0.6667, 0.6667, 0.2425], ["C", 0.8333, 0.0, 0.2425], ["C", 0.6667, 0.1667, 0.2425], ["C", 0.8333, 0.5, 0.2425], ["C", 0.0, 0.8333, 0.2425], ["C", 0.0, 0.3333, 0.2425], ["H", 0.1667, 0.6667, 0.2668], ["H", 0.3333, 0.0, 0.2668], ["H", 0.1667, 0.1667, 0.2668], ["H", 0.3333, 0.5, 0.2668], ["H", 0.5, 0.8333, 0.2668], ["H", 0.5, 0.3333, 0.2668], ["H", 0.6667, 0.6667, 0.2668], ["H", 0.8333, 0.0, 0.2668], ["H", 0.6667, 0.1667, 0.2668], ["H", 0.8333, 0.5, 0.2668], ["H", 0.0, 0.8333, 0.2668], ["H", 0.0, 0.3333, 0.2668], ["N", 0.792, 0.1609, 0.8515], ["O", 0.1321, 0.6708, 0.8958], ["Zr", 0.997, 0.1652, 0.6851], ["O", 0.2365, 0.5413, 0.8345], ["Zr", 0.1318, 0.7607, 0.7527], ["O", 0.914, 0.7452, 0.8522], ["O", 0.9893, 0.3589, 0.9036], ["O", 0.7932, 0.1465, 0.7708], ["N", 0.441, 0.2963, 0.7703], ["N", 0.6405, 0.5779, 0.8009], ["O", 0.237, 0.016, 0.8397], ["Zr", 0.9601, 0.3912, 0.7513], ["O", 0.065, 0.2803, 0.7631], ["N", 0.3669, 0.3141, 0.8279], ["Zr", 0.2842, 0.2006, 0.8676], ["Zr", 0.3196, 0.0945, 0.7981], ["O", 0.0049, 0.5792, 0.7192], ["Zr", 0.3093, 0.6637, 0.8722], ["O", 0.4892, 0.4797, 0.6585], ["Zr", 0.7635, 0.2482, 0.8103], ["O", 0.1953, 0.9004, 0.7156], ["N", 0.7819, 0.9145, 0.8442], ["Zr", 0.2605, 0.2839, 0.745], ["N", 0.8107, 0.4292, 0.7803], ["O", 0.7954, 0.4825, 0.9091], ["O", 0.3376, 0.187, 0.6564], ["Zr", 0.0384, 0.8713, 0.6842], ["O", 0.5113, 0.015, 0.7194], ["N", 0.9794, 0.3264, 0.7071], ["Zr", 0.1629, 0.0026, 0.9401], ["O", 0.0043, 0.375, 0.8098], ["Si", 0.8969, 0.084, 0.8621], ["Zr", 0.8046, 0.8024, 0.8861], ["Zr", 0.923, 0.0578, 0.7543], ["O", 0.5246, 0.8393, 0.908], ["O", 0.645, 0.138, 0.9018], ["O", 0.0098, 0.5069, 0.9621], ["Zr", 0.5184, 0.9862, 0.7667], ["O", 0.5076, 0.7431, 0.851], ["Zr", 0.3696, 0.6263, 0.7535], ["O", 0.8308, 0.1587, 0.6558], ["Zr", 0.139, 0.4527, 0.9357], ["O", 0.7894, 0.8768, 0.7788], ["N", 0.0801, 0.1792, 0.8552], ["Zr", 0.1399, 0.8402, 0.8687], ["O", 0.5167, 0.9994, 0.9629], ["O", 0.0723, 0.6525, 0.8277], ["O", 0.8326, 0.1675, 0.9636], ["Si", 0.3518, 0.3319, 0.6731], ["O", 0.3191, 0.6409, 0.9625], ["O", 0.3242, 0.1581, 0.9633], ["O", 0.2893, 0.7133, 0.7193], ["Zr", 0.6012, 0.9574, 0.869], ["Zr", 0.6391, 0.7748, 0.8136], ["Zr", 0.636, 0.3502, 0.7515], ["O", 0.4381, 0.3142, 0.8993], ["O", 0.9521, 0.7253, 0.7778], ["Zr", 0.6811, 0.0273, 0.9367], ["N", 0.8188, 0.0004, 0.8976], ["N", 0.7863, 0.0133, 0.7102], ["O", 0.7797, 0.409, 0.8435], ["Zr", 0.5917, 0.4238, 0.9301], ["O", 0.5807, 0.7065, 0.7324], ["O", 0.5011, 0.8025, 0.7851], ["Zr", 0.7124, 0.7991, 0.6962], ["N", 0.9957, 0.0011, 0.6587], ["Zr", 0.9764, 0.6537, 0.934], ["O", 0.7347, 0.2955, 0.7201], ["Zr", 0.7667, 0.6892, 0.7562], ["O", 0.0024, 0.5071, 0.6586], ["N", 0.1408, 0.117, 0.7829], ["N", 0.5533, 0.1406, 0.7974], ["Zr", 0.34, 0.8733, 0.6881], ["Si", 0.4624, 0.4236, 0.798], ["O", 0.9839, 0.8188, 0.9078], ["O", 0.6397, 0.6372, 0.9074], ["O", 0.3146, 0.5401, 0.9071], ["Zr", 0.1564, 0.5151, 0.691], ["O", 0.6558, 0.8371, 0.9624], ["Zr", 0.1511, 0.283, 0.8108], ["O", 0.5142, 0.0109, 0.6589], ["O", 0.6457, 0.8264, 0.6571], ["O", 0.1576, 0.3247, 0.9634], ["N", 0.3378, 0.4621, 0.7825], ["O", 0.688, 0.3309, 0.66], ["Zr", 0.8092, 0.3243, 0.8846], ["O", 0.3209, 0.6791, 0.6599], ["O", 0.2278, 0.0213, 0.8958], ["N", 0.7066, 0.5294, 0.725], ["Zr", 0.8211, 0.4994, 0.6897], ["O", 0.8916, 0.8338, 0.7233], ["N", 0.3075, 0.9228, 0.7733], ["Zr", 0.4974, 0.6646, 0.9361], ["O", 0.3585, 0.8689, 0.8636], ["O", 0.6487, 0.328, 0.9624], ["Si", 0.125, 0.5507, 0.8105], ["N", 0.1448, 0.8234, 0.9597], ["O", 0.3815, 0.3072, 0.7074], ["Zr", 0.8544, 0.5911, 0.8184], ["O", 0.2697, 0.4657, 0.7226], ["N", 0.8435, 0.6807, 0.6649], ["O", 0.0025, 0.0019, 0.9631], ["N", 0.1817, 0.8453, 0.6585], ["O", 0.8281, 0.6474, 0.9625], ["N", 0.1945, 0.3427, 0.6625], ["Zr", 0.693, 0.1295, 0.6919], ["N", 0.157, 0.5904, 0.7727], ["O", 0.0854, 0.115, 0.7201], ["N", 0.5022, 0.5051, 0.9605]]}, "definitions": "The barrier for holes is the channel's valence edge less the insulator's, and that for electrons is the insulator's conduction edge less the channel's. By our own rule, the glass's valence edge passes over one filled level for every 20 anions, which in oxides usually puts it 0.2 to 0.7 eV under the highest, and with nitrogen can put it further. Its conduction edge passes over up to as many empty levels that are spread over fewer than ten atoms.", "run_times": ["r²SCAN and HSE06 on the channel's crystal (8 atoms): 8 s on 16 vCPUs (Intel Xeon).", "melt, quench and vibrations of the glass with PET-MAD, 6 runs (104 atoms): 946 to 2,155 s each on 4 vCPUs (AMD EPYC, Intel Xeon).", "r²SCAN relaxation of the glass in the DFT code, 6 runs (104 atoms): 159 to 1,494 s each on 16 vCPUs (AMD EPYC, Intel Xeon).", "levels of the glass in the DFT code, once with HSE06 and twice with dielectric-dependent PBE0, 6 runs (104 atoms): 212 to 431 s each on 16 vCPUs (AMD EPYC).", "melt and quench of the insulator on the channel with PET-MAD, 10 runs (277 atoms): 911 to 1,389 s each on 16 vCPUs (AMD EPYC, Intel Xeon).", "r²SCAN relaxation of the stack in the DFT code, 10 runs (373 atoms): 162 to 456 s each on 16 vCPUs (AMD EPYC, Intel Xeon)."]}